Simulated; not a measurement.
{"formula": "K2Pu2Cl7", "space_group": "Cmmm", "property": "plasma frequency and Fermi velocity", "method": {"name": "r²SCAN+U (U = 1 eV on Pu)", "program": "The DFT code and BoltzTraP2 26.3.1", "known_error": "In our tests on 28 metals, its plasma frequencies missed the measured ones by 13% in the median and were mostly too high, most of all in the magnets Fe and FeSn, at 1.7 and 2.6 times the measured."}, "notes": ["BoltzTraP2 interpolated the bands from 275 irreducible k-points. The sums over the Fermi surface are at 300 K, without spin–orbit coupling. The plasma frequency is Drude's, unscreened. All electrons are taken to have one mean free path λ, which isn't calculated. Correlations that make electrons heavier are left out.", "In reality an actinide's 5f bands are much changed by spin–orbit coupling and by correlation, which are left out, so these figures are only a rough guide wherever those bands reach the Fermi level.", "These figures depend on the U, and this method can leave a real Mott insulator metallic.", "These are the figures of the magnetic order that is given, and can change much with that order.", "The remaining notes are on the crystal's structure and ground state.", "In our tests, r²SCAN+U put plutonium's dihalides, Pu₂Cl₅ and Pu₂Br₅ 40 to 110 meV per atom below mixtures of the metal and the trihalide. That is doubtful, since a study of the phase diagram of Pu and PuCl₃ found no lower chloride (Los Alamos report LADC-5728).", "The ground state's moments on plutonium are the spins alone, without the orbital moments that spin–orbit coupling brings. The real moments on plutonium, and their order, may be quite different, and in many such metals they vanish.", "r²SCAN+U can choose the wrong magnetic order, or give one to a crystal that really has none."], "caution": "Some of these results are doubtful; see the notes after them.", "values": {"plasma_frequency_eV": 0.28, "rms_fermi_velocity_1e5_m_per_s": 0.35, "resistivity_times_mean_free_path_1e-16_ohm_m2": 231, "lowest_plasma_frequency_eV": 0.05, "highest_plasma_frequency_eV": 0.42, "resistivity_times_mean_free_path_along_best_axis_1e-16_ohm_m2": 123, "resistivity_times_mean_free_path_along_worst_axis_1e-16_ohm_m2": null, "spin_polarisation_of_current_percent": 100}, "structure": {"cell": {"a": 9.091, "b": 10.419, "c": 7.276}, "sites": [["K", "4g", 0.2555, 0, 0], ["Pu", "4j", 0, 0.2219, 0.5], ["Cl", "2c", 0.5, 0, 0.5], ["Cl", "4k", 0, 0, 0.2693], ["Cl", "8m", 0.25, 0.25, 0.2579]], "relaxed_in": "r²SCAN+U (U = 1 eV on Pu)", "starting_structure": "a calculated one from the Alexandria database"}, "ground_state": {"method": "r²SCAN+U", "program": "dft", "energy_above_hull_meV_per_atom": 15, "magnetic_order": "ferromagnetic", "kind_of_order_is_decided_in_this_method": false}, "notes_on_the_results": {"notes": ["The plasma frequency is 0.42 eV along a, 0.26 along b and 0.05 along c, with a root mean square of 0.28.", "The resistivity times λ is 123 × 10⁻¹⁶ Ω m² along a, 215 along b and 5300 along c, with a harmonic mean of 231. A product of over 999 isn't given as a value, since it is only rough, and the k-mesh's noise can make it far too low.", "The mean plasma frequency is 0.28 eV for the majority spin and 0.00 eV for the minority spin, which add in squares. In these sums the two spins have 0.79 and 0.00 states per eV and atom. With one relaxation time, the current's spin polarisation is 100%, in favour of the majority spin.", "A plasma frequency under 0.2 eV may be mostly the k-mesh's noise.", "The remaining notes are on the crystal's structure and ground state.", "The lowest calculated mixture of competing phases rests on the fitted energy of Pu, with which that metal's compounds can be off by 1 eV for each of its atoms. Alloys and other metal-rich compounds of Pu are left out in r²SCAN+U, and one of them might lower the mixture.", "The magnetic order is undecided, since the lowest states are too close to rank with confidence.", "The crystal comes out as a metal with its U, which suits insulators: a U favours moments, and an order of charges or orbitals that would open a gap can be missed."]}, "run_times": {"this_property": ["r²SCAN+U single point with band energies, 5 runs (11 atoms, 288 k-points, spin-polarised): from 80 s (bands at 45 k-points) to 2.8 min (bands at 320 k-points) on 16 vCPUs (Intel Xeon), summing to 9.8 min.", "BoltzTraP2, band interpolation and Boltzmann transport, 3 runs (11 atoms, 2 bands): from 3 s (45 irreducible k-points) to 3 s (275 irreducible k-points) on 4 vCPUs (AMD EPYC), summing to 9 s.", "Together these used 2.6 vCPU-hours."]}}